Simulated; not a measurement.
{"formula": "K4AgPu3O12", "space_group": "C2/m", "property": "magnetic ground state among collinear orders", "method": {"name": "r²SCAN+U (U = 1 eV on Pu)", "program": "dft", "known_error": "Our tests don't give its error for the magnetic order of a compound of Np or Pu, and it can choose the wrong order, or give one to a crystal that really has none."}, "notes": ["The moments are spins alone, and a site's is that within a sphere whose radius is about 0.4 of its atom's shortest bond.", "A label such as Ag2 counts that element's sites, in the structure's order.", "The values with spin–orbit coupling rest on a further run, with no atom moved and the spins started along c. All the others leave it out. A small change in an actinide's spin doesn't show that the coupling matters little.", "The moments on plutonium are the spins alone, without the orbital moment, which opposes the spin and is usually as large or larger. The real moments on plutonium, and their order, may be quite different, or they may vanish.", "With spin–orbit coupling a gap in r²SCAN+U is usually too narrow, so it needn't be nearer the real one than the gap without.", "With a U, an order of the f orbitals can distort a crystal far more than it really does."], "caution": "Some of these results are doubtful; see the notes after them.", "structure": {"cell": {"a": 12.091, "b": 12.092, "c": 8.531, "beta": 90.01}, "sites": [["K", "4i", 0.25, 0, 0.2494], ["K", "4i", 0.2503, 0, 0.7497], ["K", "8j", 0.0002, 0.25, 0.7498], ["Ag", "2a", 0, 0, 0], ["Ag", "2d", 0, 0.5, 0.5], ["Pu", "2b", 0, 0.5, 0], ["Pu", "2c", 0, 0, 0.5], ["Pu", "4e", 0.25, 0.25, 0], ["Pu", "4f", 0.25, 0.25, 0.5], ["O", "4i", 0.0075, 0, 0.2796], ["O", "4i", 0.4933, 0, 0.2205], ["O", "8j", 0.1205, 0.379, 0.0081], ["O", "8j", 0.1209, 0.1206, 0.5086], ["O", "8j", 0.1397, 0.3566, 0.4948], ["O", "8j", 0.1432, 0.1399, 0.9919], ["O", "8j", 0.2499, 0.242, 0.25]], "relaxed_in": "r²SCAN+U (U = 1 eV on Pu)", "starting_structure": "a calculated one from the Alexandria database"}, "values": {"magnetic_order": "ferromagnetic", "kind_of_order_is_decided_in_this_method": false, "net_moment_μB_per_formula_unit": 5.0, "magnetisation_T": 0.19, "site_moments_μB": {"Ag2": -0.04, "Ag1": -0.04, "Pu3": 1.81, "Pu4": 1.81, "Pu2": 1.17, "Pu1": 1.17, "O3": -0.08, "O4": -0.08, "O7": -0.07, "O5": -0.11, "O6": -0.11, "O2": -0.07, "O1": -0.07}, "with_spin_orbit": {"sizes_of_spin_moments_μB": {"Pu": {"from": 1.11, "to": 1.64}}, "net_spin_moment_μB_per_formula_unit": 4.7}, "without_it_on_the_same_k_points": {"sizes_of_spin_moments_μB": {"Pu": {"from": 1.17, "to": 1.81}}, "net_spin_moment_μB_per_formula_unit": 5.0}, "list_of_orders_from_another_structure_or_filling": [{"order": "spins opposed in 1/3 of the Pu–Pu pairs at 4.27 Å, 2/3 at 6.04 Å and all at 7.38 Å", "energy_meV_per_magnetic_atom": -12.8}, {"order": "parallel spins", "energy_meV_per_magnetic_atom": 0}, {"order": "spins opposed in 1/3 of the Pu–Pu pairs at 4.27 Å, half at 6.04 Å and none at 7.38 Å", "energy_meV_per_magnetic_atom": 6.8}, {"order": "spins opposed in 1/3 of the Pu–Pu pairs at 4.27 Å, half at 6.04 Å and all at 7.38 Å", "energy_meV_per_magnetic_atom": 7.9}, {"order": "spins opposed in all of the Pu–Pu pairs at 4.27 Å, none at 6.04 Å and all at 7.38 Å", "energy_meV_per_magnetic_atom": 57}]}, "ground_state": {"method": "r²SCAN+U", "program": "dft", "energy_above_hull_meV_per_atom": 14}, "notes_on_the_results": {"notes": ["Opposed spins lay about as low or lower in the rougher runs, and that order may not have been relaxed in the structure by which parallel spins then gained, so the kind of order isn't decided.", "By their coarse meshes of k-points, the list's energies can be several meV off.", "The runs in the list of orders had another structure, spin state or filling of the orbitals than the ground state, so their energies don't measure the coupling of its spins.", "The crystal's relaxation began in space group Im-3m with 20 atoms in the primitive cell, and didn't keep that symmetry.", "The pairs that O bridges at over 140° are Pu–O–Pu at 4.27 Å (175 to 176°).", "This is the lowest state found from seven collinear starts. The list's distances and energies, per Pu, are from rougher runs with fewer k-points, on the structure to which parallel spins first relaxed. With the two compared states relaxed and with the full k-points, the best other state lies 3.7 meV per Pu higher. The list leaves out further states, from +8.6 up. In the list, the states at 0, +6.8 and +57 are metals.", "Parallel spins gain 91 meV per Pu by a distortion that changes the crystal's symmetry, to which an opposed order led, and the comparison allows for that. Much of that gain may come from another filling of the f orbitals, and not from the atoms' moves.", "The electrons with a U may settle in several states, and this is the lowest that a search found in this cell. The orbitals with a U have less symmetry than the starting structure, and the atoms were free to follow. A run that starts from free atoms' orbitals, with high parallel spins, ends instead in a metal. That lies 7 meV per atom above the lowest state that a search of the orbitals finds, with both on a starting guess that a learned potential had relaxed and DFT hadn't.", "The ground state's band edges weren't searched for again with spin–orbit coupling, so its gap with that may be too wide."]}}